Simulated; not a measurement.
{"formula": "C8H10K4O13", "space_group": "C2", "property": "effective masses", "method": {"name": "r²SCAN+rVV10 without spin–orbit coupling or phonons, as the bare bands' conductivity masses, averaged over each edge's carriers at 300 K", "program": "The DFT code and BoltzTraP2 26.3.1"}, "notes": ["A carrier's mass is the harmonic mean over directions.", "The distance to the next band is the least at one k-point, among the states within 0.1 eV of the edge.", "A density-of-states mass gives the effective density of states at 300 K, and can lie under the conductivity mass where a band isn't parabolic.", "Coordinates of k are in the reciprocal axes of the conventional cell.", "The remaining notes are on the crystal's structure and ground state.", "The gap in r²SCAN+rVV10 is typically 20 to 30% too narrow, by our tests."], "caution": "Some of these results are doubtful; see the notes after them.", "values": {"electron_mass_mₑ": 9.8, "electron_masses_by_direction_mₑ": {"at 9° from c": 6.4, "along b": 10, "at 9° from the normal to the bc plane": 20}, "electron_density_of_states_mass_mₑ": 7.6, "effective_density_of_conduction_states_at_300_K_per_cm3": 5.3e+20, "conduction_bottom_at": "zone-boundary point k = (0, 0, 0.5)", "distance_to_the_next_conduction_band_eV": 0.02, "hole_mass_mₑ": 8.7, "hole_masses_by_direction_mₑ": {"at 3° from the normal to the ab plane": 5.0, "along b": 9.5, "at 3° from a": 24}, "hole_density_of_states_mass_mₑ": 7.3, "effective_density_of_valence_states_at_300_K_per_cm3": 4.9e+20, "valence_top_at": "zone-boundary point k = (1, 0, −0.5)", "distance_to_the_next_valence_band_eV": 0.0}, "structure": {"cell": {"a": 15.364, "b": 4.975, "c": 12.489, "beta": 127.84}, "sites": [["K", "4c", 0.1203, 0, 0.3873], ["K", "4c", 0.16, 0.4742, 0.1581], ["H", "4c", 0.0266, 0.9735, 0.9642], ["H", "4c", 0.0163, 0.4726, 0.599], ["H", "4c", 0.1123, 0.9523, 0.6303], ["H", "4c", 0.1424, 0.2594, 0.8114], ["H", "4c", 0.2048, 0.947, 0.0246], ["C", "4c", 0.0582, 0.5706, 0.8336], ["C", "4c", 0.0948, 0.5778, 0.669], ["C", "4c", 0.1417, 0.4799, 0.8114], ["C", "4c", 0.1687, 0.5019, 0.6299], ["O", "2a", 0, 0.0955, 0], ["O", "4c", 0.0379, 0.4811, 0.2478], ["O", "4c", 0.0762, 0.8583, 0.6625], ["O", "4c", 0.0896, 0.7352, 0.9283], ["O", "4c", 0.1816, 0.2556, 0.6205], ["O", "4c", 0.2108, 0.6902, 0.6089], ["O", "4c", 0.2485, 0.5857, 0.9072]], "relaxed_in": "r²SCAN+rVV10", "starting_structure": "a measured one from the Crystallography Open Database"}, "ground_state": {"method": "r²SCAN+rVV10", "program": "dft", "energy_above_hull_meV_per_atom": 124, "magnetic_order": "none"}, "notes_on_the_results": {"on_the_method": {"known_error": "We have no test on bands as narrow as its electrons' and holes', whose masses depend strongly on the functional, and whose real carriers often hop as small polarons."}}, "run_times": {"this_property": ["r²SCAN+rVV10 single point with band energies, 5 runs (35 atoms, 30 k-points): from 20 s (bands at 56 k-points) to 56 s (bands at 320 k-points) on 16 vCPUs (AMD EPYC), summing to 3.4 min.", "BoltzTraP2, band interpolation and Boltzmann transport (35 atoms, 7 bands, 328 irreducible k-points): 4 s on 4 vCPUs (AMD EPYC).", "Together these used 54 vCPU-minutes."]}}